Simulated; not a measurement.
{"formula": "La2Y2Pb2C", "space_group": "I4/mmm", "property": "relaxed structure and formation energy", "method": {"name": "r²SCAN", "program": "our DFT code", "known_error": "On alloys and other crystals with few anions or none in our tests, it missed measured formation enthalpies by 0.05 eV per atom and volumes by 1.5% on average. Its competing phases and elements may have used any of our builds. Put on one zero, their energies agreed within 0.13 meV per atom in nine of ten, but about one magnetic run in fifty ended in another state."}, "notes": ["A learned potential took the relaxation's first steps, and DFT finished it. No distortion of lower symmetry was looked for, except any that an order of spins or orbitals brings, so the crystal may be unstable against one.", "The values with spin–orbit coupling rest on a further run, with no atom moved. All the others leave it out. In our tests on six compounds, our DFT code and VASP differed by 0.01 eV per atom on average in the coupling's effect on the formation energy.", "The hull is built from a list of measured and predicted phases of these elements, in the same method. Most of those were relaxed by a learned potential and then loosely by DFT, which in a few left the potential's cell as it was.", "In our tests the cohesive energies of 22 transition metals missed by 0.4 eV per atom on average, and a compound carries its elements' errors in proportion.", "Without spin–orbit coupling, which lowers free atoms of Tl, Pb, Bi and Po, the cohesive energy is too high.", "Our list of phases has no other structure of this formula, so none was compared."], "caution": "Some of these results are doubtful; see the notes after them.", "structure": {"cell": {"a": 4.898, "c": 16.897}, "sites": [["La", "4e", 0, 0, 0.1601], ["Y", "4c", 0, 0.5, 0], ["Pb", "4e", 0, 0, 0.3649], ["C", "2a", 0, 0, 0]], "relaxed_in": "r²SCAN", "before_relaxation": {"source": "a calculated one from the Alexandria database", "space_group": "I4/mmm", "cell": {"a": 4.914, "c": 16.929}, "sites": [["La", "4e", 0, 0, 0.1592], ["Y", "4c", 0, 0.5, 0], ["Pb", "4e", 0, 0, 0.3642], ["C", "2a", 0, 0, 0]]}}, "values": {"formation_energy_eV_per_atom": -0.828, "energy_above_hull_meV_per_atom": 0, "cohesive_energy_eV_per_atom": 5.02, "band_gap_eV": 0.0, "states_at_fermi_level_per_eV_per_atom": 0.06, "unenhanced_sommerfeld_coefficient_mJ_per_K2_per_mol_of_atoms": 0.14, "density_g_per_cm3": 7.23, "volume_Å3_per_atom": 28.95, "magnetic_order": "none", "formation_energy_with_spin_orbit_eV_per_atom": -0.844, "band_gap_with_spin_orbit_eV": 0.0, "states_at_fermi_level_with_spin_orbit_per_eV_per_atom": 0.07, "dimensions_of_bonding": 3, "is_polar": false, "nearest_neighbours_Å": {"Y–C": 2.45, "La–C": 2.7, "Y–Pb": 3.35}, "neighbours": {"La": "1 C at 2.70 Å, 5 Pb (1 at 3.46 and 4 at 3.49 Å) and 4 Y at 3.65 Å", "Y": "2 C at 2.45 Å (180° apart), 4 Pb at 3.35 Å, 4 Y at 3.46 Å and 4 La at 3.65 Å", "Pb": "4 Y at 3.35 Å and 5 La (1 at 3.46 and 4 at 3.49 Å)", "C": "4 Y at 2.45 Å and 2 La at 2.70 Å [CY₄La₂ octahedron]"}, "lowest_mixture_of_other_formulas": [{"formula": "La4Pb3", "space_group": "I-43d", "share_of_atoms": 0.455, "formation_energy_eV_per_atom": -0.848, "structure_is_from": "the Materials Project"}, {"formula": "Y3PbC", "space_group": "Pm-3m", "share_of_atoms": 0.411, "formation_energy_eV_per_atom": -0.717, "structure_is_from": "the Materials Project"}, {"formula": "Y3C4", "space_group": "P4/mnc", "share_of_atoms": 0.091, "formation_energy_eV_per_atom": -0.475, "structure_is_from": "the Materials Project"}, {"formula": "La3PbC", "space_group": "Pm-3m", "share_of_atoms": 0.043, "formation_energy_eV_per_atom": -0.581, "structure_is_from": "the Materials Project"}], "energy_above_that_mixture_meV_per_atom": -79}, "notes_on_the_results": {"notes": ["The states at the Fermi level are averaged over about 0.1 eV. Its bands overlap so little that this average may be what gives it most of them, so they and the Sommerfeld coefficient are only rough.", "The formation energy is relative to double hcp La, hcp Y (ferromagnetic in r²SCAN, unlike the real metal; the moments lower that metal by about 40 meV per Y atom), fcc Pb and graphite.", "The relaxed crystal is itself among the listed phases, one from Alexandria.", "No lower state came from starting with parallel spins.", "It has no gap, as the valence and conduction bands overlap, by at least 0.18 eV.", "With spin–orbit coupling it has no gap, as the valence and conduction bands overlap by at least 0.03 eV. Without it there is none, as they overlap by at least 0.18 eV. The two overlaps come from different k-points, so a change in them needn't all be the coupling's.", "Its bands, in r²SCAN, touch or overlap only slightly, and that functional can close a real gap."]}, "run_times": {"relaxation_and_ground_state": ["The learned potential PET-MAD, first guess at the structure, which DFT may not use (7 atoms): 16 s on 4 vCPUs (Intel Xeon).", "Our DFT code, r²SCAN single point, 5 runs (7 atoms): from 12 s (147 k-points, light settings) to 22 s (392 k-points) on 4 vCPUs (Intel Xeon), summing to 86 s.", "Our DFT code, r²SCAN relaxation (7 atoms, 243 k-points, 6 steps): 34 s on 4 vCPUs (Intel Xeon).", "Our DFT code, r²SCAN single point with band energies, 3 runs (7 atoms, 243 k-points): from 15 s (bands at 21 k-points) to 29 s (bands at 127 k-points) on 4 vCPUs (Intel Xeon), summing to 63 s.", "Our DFT code, r²SCAN single point with band energies (7 atoms, 243 k-points, bands at 348 k-points): 14 s on 16 vCPUs (Intel Xeon).", "Our DFT code, r²SCAN single point with density of states (7 atoms, 147 k-points, 1,176-point k-mesh for the density of states): 28 s on 4 vCPUs (Intel Xeon).", "Our DFT code, r²SCAN+SOC single point with density of states (7 atoms, 147 k-points, 1,176-point k-mesh for the density of states): 19 s on 16 vCPUs (Intel Xeon).", "Our DFT code, r²SCAN+SOC single point with band energies (7 atoms, 147 k-points, bands at 9 k-points): 12 s on 16 vCPUs (Intel Xeon).", "Together these used 27 vCPU-minutes."]}}